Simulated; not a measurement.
{"formula": "K4SnO4", "space_group": "P-1", "property": "electric field gradients and quadrupole couplings", "method": {"name": "r²SCAN", "program": "dft", "known_error": "In our tests on 74 crystals, 83 quadrupole couplings of various elements lay typically 10% from the measured ones, and within 25% four times in five, though small ones can be far off."}, "notes": ["The gradients are for atoms at rest. Vzz is the tensor's principal value of largest size. A coupling is the size of eQVzz/h, for the isotope's tabulated quadrupole moment Q (Stone, IAEA, INDC(NDS)-0833, 2021). A site's number counts its element's sites in the structure's order.", "Spin–orbit coupling is left out, which can move the gradients at and beside Sn. In our tests it moved some heavy elements' by next to nothing, and Bi's in Bi₂Se₃ by over half.", "The remaining notes are on the crystal's structure and ground state.", "The gap in r²SCAN is typically 20 to 30% too narrow, by our tests."], "caution": "Some of these results are doubtful; see the notes after them.", "values": {"sites": {"K1": {"Vzz_1e21_V_per_m2": 4.01, "asymmetry": 0.63, "Vzz_axis": "at 84° to its shortest bond (to O)", "isotope": "39K", "quadrupole_coupling_size_MHz": 5.84, "highest_NQR_line_MHz": 3.11}, "K2": {"Vzz_1e21_V_per_m2": -2.8, "asymmetry": 0.7, "Vzz_axis": "at 26° to its shortest bond (to O)", "isotope": "39K", "quadrupole_coupling_size_MHz": 4.08, "highest_NQR_line_MHz": 2.2}, "K3": {"Vzz_1e21_V_per_m2": -1.93, "asymmetry": 1.0, "isotope": "39K", "quadrupole_coupling_size_MHz": 2.82, "highest_NQR_line_MHz": 1.62}, "K4": {"Vzz_1e21_V_per_m2": 2.99, "asymmetry": 0.3, "Vzz_axis": "at 76° to its shortest bond (to O)", "isotope": "39K", "quadrupole_coupling_size_MHz": 4.37, "highest_NQR_line_MHz": 2.22}, "Sn": {"Vzz_1e21_V_per_m2": -3.63, "asymmetry": 0.54}, "O1": {"Vzz_1e21_V_per_m2": 8.15, "asymmetry": 0.13, "isotope": "17O", "quadrupole_coupling_size_MHz": 5.05, "highest_NQR_line_MHz": 1.51}, "O2": {"Vzz_1e21_V_per_m2": 8.42, "asymmetry": 0.11, "isotope": "17O", "quadrupole_coupling_size_MHz": 5.21, "highest_NQR_line_MHz": 1.56}, "O3": {"Vzz_1e21_V_per_m2": 8.48, "asymmetry": 0.06, "isotope": "17O", "quadrupole_coupling_size_MHz": 5.25, "highest_NQR_line_MHz": 1.57}, "O4": {"Vzz_1e21_V_per_m2": 8.69, "asymmetry": 0.07, "isotope": "17O", "quadrupole_coupling_size_MHz": 5.38, "highest_NQR_line_MHz": 1.61}}}, "structure": {"cell": {"a": 6.502, "b": 6.516, "c": 9.736, "alpha": 71.77, "beta": 79.76, "gamma": 67.15}, "sites": [["K", "2i", 0.2224, 0.4604, 0.1157], ["K", "2i", 0.2417, 0.2622, 0.5258], ["K", "2i", 0.2573, 0.9129, 0.3314], ["K", "2i", 0.2746, 0.0112, 0.9409], ["Sn", "2i", 0.2785, 0.6549, 0.7467], ["O", "2i", 0.0327, 0.7964, 0.8787], ["O", "2i", 0.1324, 0.66, 0.585], ["O", "2i", 0.4641, 0.3419, 0.8544], ["O", "2i", 0.4679, 0.8468, 0.6921]], "relaxed_in": "r²SCAN", "starting_structure": "a measured one from the Crystallography Open Database"}, "ground_state": {"method": "r²SCAN", "program": "dft", "energy_above_hull_meV_per_atom": 0, "magnetic_order": "none"}, "notes_on_the_results": {"notes": ["Where the asymmetry is near 1, Vzz's sign and axis say little."]}, "run_times": {"this_property": ["r²SCAN single point with electric field gradients (18 atoms, 120 k-points): 28 s on 16 vCPUs (Intel Xeon)."]}}